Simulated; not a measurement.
{"formula": "C12H22CaO14", "space_group": "C2", "property": "spin–orbit splittings at the band edges", "method": {"name": "r²SCAN with spin–orbit coupling", "program": "dft", "known_error": "In our tests on 11 semiconductors with no atom heavier than tellurium, r²SCAN's split-off energies were typically 5% under the measured ones (in Carrier and Wei, arXiv:cond-mat/0403409), while its gaps are usually too narrow, and its spin splittings have had only one test against measurement (Sakano et al., arXiv:1205.3005)."}, "notes": ["The bands, and so the gap, were made self-consistent with spin–orbit coupling, with no atom moved.", "Coordinates of k are in the reciprocal axes of the conventional cell.", "The remaining notes are on the crystal's structure and ground state.", "The gap in r²SCAN+rVV10 is typically 20 to 30% too narrow, by our tests."], "values": {"r²SCAN_gap_without_the_coupling_eV": 5.34, "r²SCAN_gap_with_the_coupling_eV": 5.34, "valence_top_at": "zone-boundary point k = (0.5, 0.5, −0.5)", "conduction_bottom_at": "zone-boundary point k = (1, 0, 0)", "valence_spin_splitting_meV": 0, "valence_spin_splitting_coefficient_α_eV_Å": "under 0.05", "conduction_spin_splitting_meV": 0, "conduction_spin_splitting_coefficient_α_eV_Å": "under 0.05"}, "structure": {"cell": {"a": 15.56, "b": 5.747, "c": 8.988, "beta": 100.54}, "sites": [["Ca", "2a", 0, 0.0054, 0], ["H", "4c", 0.0144, 0.8849, 0.3705], ["H", "4c", 0.0817, 0.5431, 0.0877], ["H", "4c", 0.12, 0.743, 0.8236], ["H", "4c", 0.1151, 0.5696, 0.3626], ["H", "4c", 0.1289, 0.1958, 0.2562], ["H", "4c", 0.1209, 0.9739, 0.4608], ["H", "4c", 0.1163, 0.0625, 0.6648], ["H", "4c", 0.1882, 0.4134, 0.6168], ["H", "4c", 0.2116, 0.9058, 0.1873], ["H", "4c", 0.2242, 0.5286, 0.0865], ["H", "4c", 0.2491, 0.3587, 0.389], ["C", "4c", 0.0801, 0.9279, 0.3529], ["C", "4c", 0.118, 0.7177, 0.2863], ["C", "4c", 0.1201, 0.3129, 0.8392], ["C", "4c", 0.1472, 0.0753, 0.7844], ["C", "4c", 0.2122, 0.7623, 0.2681], ["C", "4c", 0.2467, 0.051, 0.7941], ["O", "4c", 0.064, 0.6771, 0.1435], ["O", "4c", 0.0716, 0.1215, 0.252], ["O", "4c", 0.0956, 0.3185, 0.9651], ["O", "4c", 0.1156, 0.9, 0.8698], ["O", "4c", 0.1248, 0.4842, 0.7541], ["O", "4c", 0.2354, 0.3399, 0.2788], ["O", "4c", 0.2382, 0.3301, 0.5885]], "relaxed_in": "r²SCAN+rVV10", "starting_structure": "a measured one from the Crystallography Open Database"}, "ground_state": {"method": "r²SCAN+rVV10", "program": "dft", "energy_above_hull_meV_per_atom": 182, "magnetic_order": "none"}, "notes_on_the_results": {"notes": ["Without the coupling, neither edge is a threefold level that lies clear of the other bands, so no split-off energy is given.", "Spins at the valence edge: the band's two branches lie within 1 meV of each other. Near the zone-boundary point k = (0.5, 0.5, −0.5) they have no splitting that is linear in k, or one with a coefficient under 0.05 eV Å. The fit gives about 0.005, which is too small to be resolved here.", "Spins at the conduction edge: the band's two branches lie within 1 meV of each other. Near the zone-boundary point k = (1, 0, 0) they have no splitting that is linear in k, or one with a coefficient under 0.05 eV Å.", "The remaining notes are on the crystal's structure and ground state.", "Its volume ends 6% smaller than in the measured structure from which it began. The calculation leaves out thermal and zero-point expansion."]}, "run_times": {"this_property": ["r²SCAN single point, 2 runs (49 atoms): 11 s (30 k-points) and 19 s (120 k-points) on 16 vCPUs (AMD EPYC).", "r²SCAN single point with band energies, 2 runs (49 atoms, 30 k-points): 20 s (bands at 55 k-points) and 30 s (bands at 79 k-points) on 16 vCPUs (AMD EPYC).", "r²SCAN+SOC single point with band energies (49 atoms, 30 k-points, with a search for the band edges over many further k-points): 76 s on 16 vCPUs (AMD EPYC).", "Together these used 42 vCPU-minutes."]}}